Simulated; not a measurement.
{"formula": "TiIrPdGa", "space_group": "I-4m2", "property": "optical response and colour of a metal", "method": {"name": "r²SCAN", "program": "dft", "known_error": "In our tests on 21 metals, its reflectance near 633 nm missed the measured one by 4 percentage points in the median, but by 19 to 28 in copper, TiN and AuAl₂, and in an earlier test by 38 in VN."}, "notes": ["The spectrum is that of independent particles, without local fields or spin–orbit coupling. The free electrons' damping isn't calculated, but taken as 0.1 eV. The transitions between bands are smeared by 0.1 eV, and their lifetimes, which would smooth peaks and dips, are left out.", "A reflectance is a flat surface's at normal incidence, and the colour is that of its mirror reflection in daylight. They and ε are means over polarisations. The film is free-standing and has that mean ε, and the sunlight is AM1.5G. The sphere is far smaller than the wavelength, and a value for a range is a mean over photon energy. The dip is the lowest clear local minimum from 390 to 750 nm, and its place is only rough.", "The lowest plasmon is taken as the first energy at which ε₁ rises through zero with an ε₂ under 2, or under 5 if that zero is sharp. The strongest peak of energy loss can lie far higher. Over 8 eV ε₁ often grazes zero, so the plasmon can be many eV wide, and another zero could have counted. Its energy hasn't been tested against measurement."], "structure": {"cell": {"a": 3.993, "c": 7.269}, "sites": [["Ti", "2a", 0, 0, 0], ["Ir", "2c", 0, 0.5, 0.25], ["Pd", "2d", 0, 0.5, 0.75], ["Ga", "2b", 0, 0, 0.5]], "relaxed_in": "r²SCAN", "starting_structure": "a calculated one from the Alexandria database"}, "values": {"unscreened_plasma_energy_of_free_electrons_eV": 1.75, "least_unscreened_plasma_energy_over_polarisations_eV": 1.49, "polarisation_of_plasmon_and_onset": "along c", "lowest_plasmon_eV": 13.84, "interband_onset_eV": null, "reflectance_percent": {"450 nm": 55, "550 nm": 51, "633 nm": 51, "650 nm": 51}, "permittivity_at_633_nm": {"ε1": 13, "ε2": 22}, "dip_in_reflectance": {"wavelength_nm": 540, "reflectance_percent": 50}, "interband_ε2": {"0.5 eV": 39, "0.75 eV": 32, "1 eV": 33, "1.25 eV": 30, "1.5 eV": 31, "2 eV": 23, "3 eV": 22, "5 eV": 11}, "colour_CIELAB": {"L*": 77, "a*": 1, "b*": -4, "C*": 4}, "sunlight_absorbed_by_an_opaque_piece_percent": 45, "daylight_through_a_10_nm_film_percent": 18, "width_of_hyperbolic_range_eV": 0.0, "absorption_of_a_small_sphere_in_water_um2_per_um3": {"400 to 700 nm": 8.6, "700 to 1350 nm": 3.3}, "mean_interband_ε2_from_800_to_2500_nm": 33}, "ground_state": {"method": "r²SCAN", "program": "dft", "energy_above_hull_meV_per_atom": 21, "magnetic_order": "none"}, "notes_on_the_results": {"notes": ["The free electrons' plasma energy is 1.75 eV (1.5 across c and 2.2 along c). The plasmon is given for light polarised along c, where the crystal conducts best. That polarisation's ε₁ first rises through zero at 0.22 eV, but with an ε₂ of 43 that is too damped to count as a plasmon. The lowest zero that is sharp, or has little loss, is the plasmon at 13.84 eV.", "Up to 8 eV, the mean ε₂ of the transitions between bands has local peaks of 42 at 0.6 eV and 27 at 2.6 eV. For light polarised along c, the ε₂ of the transitions between bands is already over 1 at 0.3 eV, the lowest energy that is looked at, so no onset is given. A clear window, in which it stays under 1 just above the plasmon, is looked for only where the plasmon lies under 5 eV.", "At 633 nm, depending on the polarisation, it reflects 52% across c and 47% along c, a contrast of 5 points.", "The absorption of a small sphere of it in water has no strong, clear peak between 0.5 and 5 eV, but rises to 48 μm² per μm³ by 5 eV. The sphere's plasmon needs ε₁ near −3.5 and a small ε₂.", "From 3.50 eV to 4.00 eV, ε₁ is negative for one polarisation and positive for another, and that is the widest of several such stretches. But to count as hyperbolic it has to be larger in size than ε₂ in both, and no such range is 0.05 eV wide. Within that stretch it comes nearest at 3.68 eV, where ε is 1.1 + 16i across c and −4.6 + 21i along c."]}, "run_times": {"this_property": ["r²SCAN single point with independent-particle optics (4 atoms, 972 k-points, 486-point k-mesh for the optics, 65 bands, k·p interpolation between the k-points): 43 s on 4 vCPUs (AMD EPYC)."]}}